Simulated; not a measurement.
{"material": "amorphous Hf₀.₅Ti₀.₅O₁.₇₁N₀.₁₉ on GaN", "family": "amorphous insulators on GaN and silicon carbide", "design": {"channel": "GaN", "host": "Hf", "guest": "Ti", "share": 0.5, "nitrogen": 0.1}, "what": "one periodic stack of amorphous Hf₀.₅Ti₀.₅O₁.₇₁N₀.₁₉ and GaN(0001), with two interfaces", "formula": "Ga120Hf19Ti19H18N128O73", "method": "Quenched from the melt with the learned potential PET-MAD, and partly relaxed in r²SCAN with the channel's inner planes held. The barriers use this stack's line-up, HSE06 edges for the channel, and dielectric-dependent PBE0 edges for the vibrating glass. The channel is two mirrored halves, whose backs are capped with hydrogen and face each other across a gap.", "check_against_measurements": {"summary": "Barriers for holes were compared with 18 photoemission values from three groups, mostly of simple oxides on GaN. A change of insulator within one group's values was 0.63 eV off, against 1.03 eV for predicting no change, but among the metal oxides alone it was hardly better than predicting no change. Barriers for electrons failed the same check (1.6 eV off, no better than no change), and oxynitrides, the interface's own dipole and the other properties are unchecked.", "properties": {"barrier for holes": {"bar": "missed, with an error in a change of 0.63 eV, where 0.5 was allowed and predicting no change gives 1.03", "least_change_taken_as_resolved": "0.65 eV"}}, "failed": {"barrier for electrons": "an error in a change of 1.63 eV, against a bar of 0.50 and 1.60 for predicting no change"}}, "known_limit": "Against 12 measured cases on GaN and SiC, ten of this method's conduction edges were within about 0.8 eV, as often high as low. MgO's was about 3 eV too low, and that of an oxide of Al and Ti 1.5 eV too high. So a change in the barrier for electrons between insulators was no better than predicting none.", "caveats": ["By our own rule, a cell is partly crystallised if its cations' strongest Bragg peak is over half a perfect crystal's. Glassy ones have 0.15 to 0.4 of it, and some lie between.", "The hybrid's gaps of these glasses can miss those of real films by about 2 eV either way. Silica's is 9.9 eV against a measured 8.9 (Afanas'ev and Stesmans, 2000), and MgO's barriers on GaN are 2.3 eV for holes and 0.1 for electrons, against a measured 1.2 and 2.8 (Supardan and colleagues, 2019)."], "against_photoemission": "This very pair wasn't compared. In the check's HfO₂ on GaN, the barrier for holes is 0.31 eV above the median of 2 series of measurements (whose values span 1.3 eV). In the check's TiO₂ on GaN, the insulator's conduction edge over the channel's valence edge is 0.53 eV above one group's measured value, and the barrier for holes is 0.34 eV above one group's measured value. Nitrogen moves the valence edge, and this design may miss by another amount.", "quench_ps": 13.8, "partly_crystallised": false, "strongest_bragg_peak_of_the_cations": 0.282, "barriers_ev": {"electrons": 0.659, "holes": 0.492}, "r2scan_gap_at_one_k_point_ev": 2.37, "largest_force_left_ev_angstrom": 0.114, "structure_from_learned_potential": {"lattice_angstrom": [[9.567, 5.524, 0.0], [-9.567, 5.524, 0.0], [0.0, 0.0, 45.574]], "sites_fractional": [["Ga", 0.9987, 0.5022, 0.6154], ["Ga", 0.1666, 0.8364, 0.6151], ["Ga", 0.0068, 0.0088, 0.6151], ["Ga", 0.166, 0.34, 0.6161], ["Ga", 0.3293, 0.6659, 0.6154], ["Ga", 0.3345, 0.1797, 0.6177], ["Ga", 0.5069, 0.5055, 0.6123], ["Ga", 0.6678, 0.8352, 0.6152], ["Ga", 0.499, 0.0032, 0.6173], ["Ga", 0.6659, 0.3344, 0.6155], ["Ga", 0.8395, 0.6726, 0.6154], ["Ga", 0.8336, 0.1733, 0.6155], ["N", 0.1638, 0.6689, 0.6009], ["N", 0.3348, 0.0085, 0.6036], ["N", 0.1693, 0.1745, 0.6012], ["N", 0.3368, 0.5036, 0.6017], ["N", 0.5003, 0.8368, 0.6029], ["N", 0.5022, 0.3353, 0.6005], ["N", 0.6739, 0.675, 0.6002], ["N", 0.8348, 0.0051, 0.6027], ["N", 0.6645, 0.1669, 0.6022], ["N", 0.8306, 0.502, 0.602], ["N", 0.0031, 0.8402, 0.6014], ["N", 0.9981, 0.336, 0.6005], ["Ga", 0.1658, 0.6666, 0.5584], ["Ga", 0.3339, 0.0019, 0.5596], ["Ga", 0.1676, 0.1679, 0.5588], ["Ga", 0.333, 0.5, 0.5587], ["Ga", 0.5001, 0.8339, 0.5592], ["Ga", 0.5, 0.3325, 0.5583], ["Ga", 0.6683, 0.6681, 0.558], ["Ga", 0.8339, 0.0009, 0.559], ["Ga", 0.6663, 0.1665, 0.5589], ["Ga", 0.8328, 0.5, 0.5588], ["Ga", 0.0004, 0.8342, 0.5585], ["Ga", 0.9998, 0.3335, 0.5584], ["N", 0.0, 0.5, 0.5446], ["N", 0.1667, 0.8333, 0.5446], ["N", 0.0, 0.0, 0.5446], ["N", 0.1667, 0.3333, 0.5446], ["N", 0.3333, 0.6667, 0.5446], ["N", 0.3333, 0.1667, 0.5446], ["N", 0.5, 0.5, 0.5446], ["N", 0.6667, 0.8333, 0.5446], ["N", 0.5, 0.0, 0.5446], ["N", 0.6667, 0.3333, 0.5446], ["N", 0.8333, 0.6667, 0.5446], ["N", 0.8333, 0.1667, 0.5446], ["Ga", 0.0, 0.5, 0.5017], ["Ga", 0.1667, 0.8333, 0.5017], ["Ga", 0.0, 0.0, 0.5017], ["Ga", 0.1667, 0.3333, 0.5017], ["Ga", 0.3333, 0.6667, 0.5017], ["Ga", 0.3333, 0.1667, 0.5017], ["Ga", 0.5, 0.5, 0.5017], ["Ga", 0.6667, 0.8333, 0.5017], ["Ga", 0.5, 0.0, 0.5017], ["Ga", 0.6667, 0.3333, 0.5017], ["Ga", 0.8333, 0.6667, 0.5017], ["Ga", 0.8333, 0.1667, 0.5017], ["N", 0.1667, 0.6667, 0.4876], ["N", 0.3333, 1.0, 0.4876], ["N", 0.1667, 0.1667, 0.4876], ["N", 0.3333, 0.5, 0.4876], ["N", 0.5, 0.8333, 0.4876], ["N", 0.5, 0.3333, 0.4876], ["N", 0.6667, 0.6667, 0.4876], ["N", 0.8333, 1.0, 0.4876], ["N", 0.6667, 0.1667, 0.4876], ["N", 0.8333, 0.5, 0.4876], ["N", 0.0, 0.8333, 0.4876], ["N", 1.0, 0.3333, 0.4876], ["Ga", 0.1667, 0.6667, 0.4447], ["Ga", 0.3333, 1.0, 0.4447], ["Ga", 0.1667, 0.1667, 0.4447], ["Ga", 0.3333, 0.5, 0.4447], ["Ga", 0.5, 0.8333, 0.4447], ["Ga", 0.5, 0.3333, 0.4447], ["Ga", 0.6667, 0.6667, 0.4447], ["Ga", 0.8333, 1.0, 0.4447], ["Ga", 0.6667, 0.1667, 0.4447], ["Ga", 0.8333, 0.5, 0.4447], ["Ga", 0.0, 0.8333, 0.4447], ["Ga", 1.0, 0.3333, 0.4447], ["N", 0.0, 0.5, 0.4306], ["N", 0.1667, 0.8333, 0.4306], ["N", 0.0, 0.0, 0.4306], ["N", 0.1667, 0.3333, 0.4306], ["N", 0.3333, 0.6667, 0.4306], ["N", 0.3333, 0.1667, 0.4306], ["N", 0.5, 0.5, 0.4306], ["N", 0.6667, 0.8333, 0.4306], ["N", 0.5, 0.0, 0.4306], ["N", 0.6667, 0.3333, 0.4306], ["N", 0.8333, 0.6667, 0.4306], ["N", 0.8333, 0.1667, 0.4306], ["Ga", 0.0, 0.5, 0.3877], ["Ga", 0.1667, 0.8333, 0.3877], ["Ga", 0.0, 0.0, 0.3877], ["Ga", 0.1667, 0.3333, 0.3877], ["Ga", 0.3333, 0.6667, 0.3877], ["Ga", 0.3333, 0.1667, 0.3877], ["Ga", 0.5, 0.5, 0.3877], ["Ga", 0.6667, 0.8333, 0.3877], ["Ga", 0.5, 0.0, 0.3877], ["Ga", 0.6667, 0.3333, 0.3877], ["Ga", 0.8333, 0.6667, 0.3877], ["Ga", 0.8333, 0.1667, 0.3877], ["N", 0.1667, 0.6667, 0.3736], ["N", 0.3333, 1.0, 0.3736], ["N", 0.1667, 0.1667, 0.3736], ["N", 0.3333, 0.5, 0.3736], ["N", 0.5, 0.8333, 0.3736], ["N", 0.5, 0.3333, 0.3736], ["N", 0.6667, 0.6667, 0.3736], ["N", 0.8333, 1.0, 0.3736], ["N", 0.6667, 0.1667, 0.3736], ["N", 0.8333, 0.5, 0.3736], ["N", 0.0, 0.8333, 0.3736], ["N", 1.0, 0.3333, 0.3736], ["H", 0.3333, 1.0, 0.3513], ["H", 0.1667, 0.1667, 0.3513], ["H", 0.3333, 0.5, 0.3513], ["H", 0.5, 0.8333, 0.3513], ["H", 0.6667, 0.6667, 0.3513], ["H", 0.6667, 0.1667, 0.3513], ["H", 0.8333, 0.5, 0.3513], ["H", 0.0, 0.8333, 0.3513], ["H", 1.0, 0.3333, 0.3513], ["Ga", 0.9997, 0.4992, 0.0025], ["Ga", 0.1635, 0.8313, 0.001], ["Ga", 0.998, 0.9947, 0.9988], ["Ga", 0.1635, 0.3289, 0.0003], ["Ga", 0.3317, 0.6664, 0.0004], ["Ga", 0.329, 0.1651, 0.9991], ["Ga", 0.4993, 0.4959, 0.9983], ["Ga", 0.6614, 0.8289, 0.0001], ["Ga", 0.4964, 0.9964, 0.0006], ["Ga", 0.6613, 0.3267, 0.0001], ["Ga", 0.8299, 0.6649, 0.0007], ["Ga", 0.8249, 0.1589, 0.9998], ["N", 0.1651, 0.666, 0.0153], ["N", 0.3293, 0.9992, 0.0134], ["N", 0.1622, 0.1619, 0.0138], ["N", 0.3317, 0.4971, 0.0127], ["N", 0.4974, 0.8292, 0.015], ["N", 0.4953, 0.3294, 0.0143], ["N", 0.6627, 0.6633, 0.0141], ["N", 0.8314, 0.9942, 0.0133], ["N", 0.663, 0.1635, 0.015], ["N", 0.8296, 0.4969, 0.0132], ["N", 0.9969, 0.8306, 0.0145], ["N", 0.9956, 0.3287, 0.014], ["Ga", 0.1671, 0.6671, 0.0576], ["Ga", 0.3332, 0.0006, 0.0567], ["Ga", 0.1663, 0.1657, 0.0567], ["Ga", 0.3337, 0.4997, 0.0563], ["Ga", 0.5, 0.8329, 0.0573], ["Ga", 0.4993, 0.3329, 0.0567], ["Ga", 0.6658, 0.6662, 0.0568], ["Ga", 0.8334, 0.9991, 0.0565], ["Ga", 0.6665, 0.1665, 0.0572], ["Ga", 0.8324, 0.4994, 0.0569], ["Ga", 0.9997, 0.8335, 0.0571], ["Ga", 0.9994, 0.3321, 0.057], ["N", 0.0, 0.5, 0.071], ["N", 0.1667, 0.8333, 0.071], ["N", 0.0, 0.0, 0.071], ["N", 0.1667, 0.3333, 0.071], ["N", 0.3333, 0.6667, 0.071], ["N", 0.3333, 0.1667, 0.071], ["N", 0.5, 0.5, 0.071], ["N", 0.6667, 0.8333, 0.071], ["N", 0.5, 0.0, 0.071], ["N", 0.6667, 0.3333, 0.071], ["N", 0.8333, 0.6667, 0.071], ["N", 0.8333, 0.1667, 0.071], ["Ga", 0.0, 0.5, 0.114], ["Ga", 0.1667, 0.8333, 0.114], ["Ga", 0.0, 0.0, 0.114], ["Ga", 0.1667, 0.3333, 0.114], ["Ga", 0.3333, 0.6667, 0.114], ["Ga", 0.3333, 0.1667, 0.114], ["Ga", 0.5, 0.5, 0.114], ["Ga", 0.6667, 0.8333, 0.114], ["Ga", 0.5, 0.0, 0.114], ["Ga", 0.6667, 0.3333, 0.114], ["Ga", 0.8333, 0.6667, 0.114], ["Ga", 0.8333, 0.1667, 0.114], ["N", 0.1667, 0.6667, 0.128], ["N", 0.3333, 1.0, 0.128], ["N", 0.1667, 0.1667, 0.128], ["N", 0.3333, 0.5, 0.128], ["N", 0.5, 0.8333, 0.128], ["N", 0.5, 0.3333, 0.128], ["N", 0.6667, 0.6667, 0.128], ["N", 0.8333, 1.0, 0.128], ["N", 0.6667, 0.1667, 0.128], ["N", 0.8333, 0.5, 0.128], ["N", 0.0, 0.8333, 0.128], ["N", 1.0, 0.3333, 0.128], ["Ga", 0.1667, 0.6667, 0.171], ["Ga", 0.3333, 1.0, 0.171], ["Ga", 0.1667, 0.1667, 0.171], ["Ga", 0.3333, 0.5, 0.171], ["Ga", 0.5, 0.8333, 0.171], ["Ga", 0.5, 0.3333, 0.171], ["Ga", 0.6667, 0.6667, 0.171], ["Ga", 0.8333, 1.0, 0.171], ["Ga", 0.6667, 0.1667, 0.171], ["Ga", 0.8333, 0.5, 0.171], ["Ga", 0.0, 0.8333, 0.171], ["Ga", 1.0, 0.3333, 0.171], ["N", 0.0, 0.5, 0.185], ["N", 0.1667, 0.8333, 0.185], ["N", 0.0, 0.0, 0.185], ["N", 0.1667, 0.3333, 0.185], ["N", 0.3333, 0.6667, 0.185], ["N", 0.3333, 0.1667, 0.185], ["N", 0.5, 0.5, 0.185], ["N", 0.6667, 0.8333, 0.185], ["N", 0.5, 0.0, 0.185], ["N", 0.6667, 0.3333, 0.185], ["N", 0.8333, 0.6667, 0.185], ["N", 0.8333, 0.1667, 0.185], ["Ga", 0.0, 0.5, 0.228], ["Ga", 0.1667, 0.8333, 0.228], ["Ga", 0.0, 0.0, 0.228], ["Ga", 0.1667, 0.3333, 0.228], ["Ga", 0.3333, 0.6667, 0.228], ["Ga", 0.3333, 0.1667, 0.228], ["Ga", 0.5, 0.5, 0.228], ["Ga", 0.6667, 0.8333, 0.228], ["Ga", 0.5, 0.0, 0.228], ["Ga", 0.6667, 0.3333, 0.228], ["Ga", 0.8333, 0.6667, 0.228], ["Ga", 0.8333, 0.1667, 0.228], ["N", 0.1667, 0.6667, 0.242], ["N", 0.3333, 1.0, 0.242], ["N", 0.1667, 0.1667, 0.242], ["N", 0.3333, 0.5, 0.242], ["N", 0.5, 0.8333, 0.242], ["N", 0.5, 0.3333, 0.242], ["N", 0.6667, 0.6667, 0.242], ["N", 0.8333, 1.0, 0.242], ["N", 0.6667, 0.1667, 0.242], ["N", 0.8333, 0.5, 0.242], ["N", 0.0, 0.8333, 0.242], ["N", 1.0, 0.3333, 0.242], ["H", 0.3333, 1.0, 0.2644], ["H", 0.1667, 0.1667, 0.2644], ["H", 0.3333, 0.5, 0.2644], ["H", 0.5, 0.8333, 0.2644], ["H", 0.6667, 0.6667, 0.2644], ["H", 0.6667, 0.1667, 0.2644], ["H", 0.8333, 0.5, 0.2644], ["H", 0.0, 0.8333, 0.2644], ["H", 1.0, 0.3333, 0.2644], ["O", 0.3448, 0.2544, 0.8418], ["Hf", 0.6371, 0.6685, 0.933], ["O", 0.604, 0.7828, 0.7491], ["O", 0.1316, 0.3594, 0.7987], ["N", 0.1346, 0.3424, 0.6563], ["O", 0.7447, 0.2109, 0.8624], ["O", 0.6115, 0.5172, 0.8494], ["O", 0.3039, 0.6737, 0.9606], ["O", 0.877, 0.8016, 0.7616], ["O", 0.5896, 0.1128, 0.9096], ["O", 0.1709, 0.8375, 0.6561], ["O", 0.0242, 0.984, 0.9576], ["Ti", 0.8845, 0.9339, 0.8816], ["Ti", 0.1598, 0.6649, 0.942], ["Ti", 0.973, 0.8051, 0.9352], ["N", 0.5245, 0.4922, 0.9571], ["O", 0.0197, 0.4272, 0.8548], ["O", 0.281, 0.9622, 0.9018], ["Hf", 0.3129, 0.0437, 0.7319], ["Hf", 0.0526, 0.8369, 0.6905], ["O", 0.4462, 0.1095, 0.8634], ["Hf", 0.4421, 0.5718, 0.7316], ["N", 0.8113, 0.1464, 0.9588], ["Ti", 0.9219, 0.4837, 0.7272], ["O", 0.2996, 0.2477, 0.8997], ["O", 0.8296, 0.6916, 0.9601], ["Hf", 0.4385, 0.4201, 0.8717], ["Ti", 0.9921, 0.5612, 0.8824], ["Hf", 0.7127, 0.6786, 0.6788], ["O", 0.7921, 0.3228, 0.7083], ["Ti", 0.8915, 0.654, 0.7803], ["O", 0.4978, 0.2345, 0.7086], ["Hf", 0.6929, 0.7788, 0.7884], ["O", 0.9928, 0.4526, 0.7651], ["O", 0.0125, 0.6761, 0.9155], ["O", 0.7805, 0.4888, 0.7545], ["O", 0.0336, 0.6925, 0.8554], ["O", 0.062, 0.7604, 0.7932], ["O", 0.9445, 0.1078, 0.8549], ["Ti", 0.0044, 0.0007, 0.7708], ["N", 0.8427, 0.9789, 0.7958], ["N", 0.3441, 0.2457, 0.6576], ["O", 0.9504, 0.6432, 0.7109], ["O", 0.8233, 0.7687, 0.9105], ["Hf", 0.8547, 0.0105, 0.679], ["O", 0.8722, 0.2491, 0.8105], ["O", 0.6294, 0.2958, 0.657], ["O", 0.6898, 0.8278, 0.6566], ["N", 0.224, 0.8523, 0.7128], ["O", 0.2727, 0.3747, 0.7192], ["Hf", 0.3151, 0.5515, 0.8095], ["Hf", 0.5778, 0.3921, 0.7446], ["O", 0.1353, 0.3003, 0.9598], ["Hf", 0.3023, 0.1207, 0.8041], ["O", 0.0666, 0.4512, 0.7132], ["O", 0.7637, 0.9665, 0.9005], ["Hf", 0.6435, 0.9927, 0.9358], ["Ti", 0.2721, 0.0891, 0.873], ["O", 0.6315, 0.308, 0.9601], ["O", 0.871, 0.6942, 0.6564], ["O", 0.9872, 0.1822, 0.7002], ["Ti", 0.4318, 0.9696, 0.8875], ["Ti", 0.5605, 0.8971, 0.728], ["O", 0.4359, 0.7444, 0.7077], ["Hf", 0.6321, 0.1593, 0.6891], ["O", 0.8735, 0.5149, 0.8134], ["Ti", 0.5124, 0.3575, 0.6742], ["O", 0.022, 0.502, 0.9609], ["Hf", 0.2034, 0.8071, 0.8266], ["Hf", 0.3278, 0.8192, 0.6791], ["O", 0.1682, 0.0517, 0.7056], ["Hf", 0.1833, 0.2281, 0.6851], ["Ti", 0.9225, 0.259, 0.8739], ["O", 0.9657, 0.4682, 0.6546], ["O", 0.193, 0.6005, 0.9035], ["O", 0.5093, 0.7103, 0.8072], ["O", 0.6958, 0.011, 0.7037], ["O", 0.0215, 0.0286, 0.6562], ["O", 0.4979, 0.9743, 0.9619], ["O", 0.488, 0.5983, 0.9003], ["O", 0.3471, 0.9704, 0.8042], ["O", 0.4726, 0.832, 0.907], ["Ti", 0.797, 0.6152, 0.8445], ["O", 0.133, 0.803, 0.9604], ["O", 0.0607, 0.9953, 0.9004], ["Ti", 0.3644, 0.6731, 0.8849], ["O", 0.3393, 0.525, 0.8542], ["O", 0.6448, 0.8183, 0.9582], ["O", 0.5008, 0.025, 0.7273], ["O", 0.1091, 0.107, 0.8046], ["N", 0.8772, 0.3549, 0.9056], ["O", 0.3026, 0.6677, 0.6545], ["Ti", 0.5018, 0.3269, 0.9411], ["Ti", 0.9626, 0.145, 0.8146], ["N", 0.5732, 0.5128, 0.7072], ["O", 0.8141, 0.1673, 0.6577], ["O", 0.8344, 0.7922, 0.8545], ["O", 0.7569, 0.6507, 0.8049], ["O", 0.5741, 0.523, 0.6505], ["O", 0.3453, 0.8018, 0.8595], ["O", 0.0251, 0.1582, 0.7544], ["O", 0.4359, 0.2217, 0.7678], ["O", 0.4885, 0.9957, 0.6603], ["O", 0.5686, 0.3707, 0.9022], ["Hf", 0.9675, 0.3119, 0.9409], ["O", 0.1806, 0.9755, 0.8426], ["Ti", 0.698, 0.295, 0.8905], ["Ti", 0.9931, 0.3485, 0.6759], ["Ti", 0.9814, 0.4347, 0.809], ["O", 0.3221, 0.1888, 0.9576], ["O", 0.1843, 0.618, 0.8136], ["O", 0.0318, 0.2343, 0.9077], ["O", 0.2983, 0.546, 0.7622], ["Hf", 0.1476, 0.1598, 0.9312], ["O", 0.8041, 0.4916, 0.8732], ["Hf", 0.1157, 0.3676, 0.7508], ["O", 0.1827, 0.0113, 0.7649], ["O", 0.5234, 0.5151, 0.7645], ["O", 0.8623, 0.8522, 0.7007]]}, "structure_after_r2scan": {"lattice_angstrom": [[9.567, 5.524, 0.0], [-9.567, 5.524, 0.0], [0.0, 0.0, 45.574]], "sites_fractional": [["Ga", 0.9993, 0.5003, 0.6157], ["Ga", 0.1677, 0.8347, 0.6152], ["Ga", 0.0077, 0.0069, 0.615], ["Ga", 0.167, 0.3382, 0.6164], ["Ga", 0.3305, 0.6648, 0.6154], ["Ga", 0.3351, 0.1784, 0.6179], ["Ga", 0.5082, 0.5042, 0.6126], ["Ga", 0.6687, 0.8339, 0.6153], ["Ga", 0.4999, 0.0019, 0.6172], ["Ga", 0.6669, 0.3329, 0.6156], ["Ga", 0.8403, 0.6708, 0.6154], ["Ga", 0.8341, 0.1715, 0.6157], ["N", 0.1646, 0.6672, 0.6011], ["N", 0.3356, 0.0069, 0.6035], ["N", 0.1702, 0.1731, 0.6012], ["N", 0.3379, 0.5023, 0.6018], ["N", 0.5013, 0.8358, 0.6027], ["N", 0.5033, 0.3343, 0.6005], ["N", 0.675, 0.6738, 0.6003], ["N", 0.8359, 0.0039, 0.6026], ["N", 0.6655, 0.1658, 0.6022], ["N", 0.8317, 0.5005, 0.6019], ["N", 0.0042, 0.8385, 0.6014], ["N", 0.9988, 0.3345, 0.6006], ["Ga", 0.1658, 0.6664, 0.5586], ["Ga", 0.334, 0.0018, 0.5597], ["Ga", 0.1678, 0.168, 0.5588], ["Ga", 0.3333, 0.4999, 0.5588], ["Ga", 0.5002, 0.8339, 0.5593], ["Ga", 0.5, 0.3324, 0.5584], ["Ga", 0.6684, 0.6681, 0.5581], ["Ga", 0.834, 0.0009, 0.5591], ["Ga", 0.6664, 0.1664, 0.559], ["Ga", 0.833, 0.4999, 0.5589], ["Ga", 0.0006, 0.8341, 0.5586], ["Ga", 1.0, 0.3334, 0.5586], ["N", 0.0, 0.5, 0.5446], ["N", 0.1667, 0.8333, 0.5446], ["N", 0.0, 0.0, 0.5446], ["N", 0.1667, 0.3333, 0.5446], ["N", 0.3333, 0.6667, 0.5446], ["N", 0.3333, 0.1667, 0.5446], ["N", 0.5, 0.5, 0.5446], ["N", 0.6667, 0.8333, 0.5446], ["N", 0.5, 0.0, 0.5446], ["N", 0.6667, 0.3333, 0.5446], ["N", 0.8333, 0.6667, 0.5446], ["N", 0.8333, 0.1667, 0.5446], ["Ga", 0.0, 0.5, 0.5017], ["Ga", 0.1667, 0.8333, 0.5017], ["Ga", 0.0, 0.0, 0.5017], ["Ga", 0.1667, 0.3333, 0.5017], ["Ga", 0.3333, 0.6667, 0.5017], ["Ga", 0.3333, 0.1667, 0.5017], ["Ga", 0.5, 0.5, 0.5017], ["Ga", 0.6667, 0.8333, 0.5017], ["Ga", 0.5, 0.0, 0.5017], ["Ga", 0.6667, 0.3333, 0.5017], ["Ga", 0.8333, 0.6667, 0.5017], ["Ga", 0.8333, 0.1667, 0.5017], ["N", 0.1667, 0.6667, 0.4876], ["N", 0.3333, 1.0, 0.4876], ["N", 0.1667, 0.1667, 0.4876], ["N", 0.3333, 0.5, 0.4876], ["N", 0.5, 0.8333, 0.4876], ["N", 0.5, 0.3333, 0.4876], ["N", 0.6667, 0.6667, 0.4876], ["N", 0.8333, 1.0, 0.4876], ["N", 0.6667, 0.1667, 0.4876], ["N", 0.8333, 0.5, 0.4876], ["N", 0.0, 0.8333, 0.4876], ["N", 1.0, 0.3333, 0.4876], ["Ga", 0.1667, 0.6667, 0.4447], ["Ga", 0.3333, 1.0, 0.4447], ["Ga", 0.1667, 0.1667, 0.4447], ["Ga", 0.3333, 0.5, 0.4447], ["Ga", 0.5, 0.8333, 0.4447], ["Ga", 0.5, 0.3333, 0.4447], ["Ga", 0.6667, 0.6667, 0.4447], ["Ga", 0.8333, 1.0, 0.4447], ["Ga", 0.6667, 0.1667, 0.4447], ["Ga", 0.8333, 0.5, 0.4447], ["Ga", 0.0, 0.8333, 0.4447], ["Ga", 1.0, 0.3333, 0.4447], ["N", 0.0, 0.5, 0.4306], ["N", 0.1667, 0.8333, 0.4306], ["N", 0.0, 0.0, 0.4306], ["N", 0.1667, 0.3333, 0.4306], ["N", 0.3333, 0.6667, 0.4306], ["N", 0.3333, 0.1667, 0.4306], ["N", 0.5, 0.5, 0.4306], ["N", 0.6667, 0.8333, 0.4306], ["N", 0.5, 0.0, 0.4306], ["N", 0.6667, 0.3333, 0.4306], ["N", 0.8333, 0.6667, 0.4306], ["N", 0.8333, 0.1667, 0.4306], ["Ga", 0.0, 0.5, 0.3877], ["Ga", 0.1667, 0.8333, 0.3877], ["Ga", 0.0, 0.0, 0.3877], ["Ga", 0.1667, 0.3333, 0.3877], ["Ga", 0.3333, 0.6667, 0.3877], ["Ga", 0.3333, 0.1667, 0.3877], ["Ga", 0.5, 0.5, 0.3877], ["Ga", 0.6667, 0.8333, 0.3877], ["Ga", 0.5, 0.0, 0.3877], ["Ga", 0.6667, 0.3333, 0.3877], ["Ga", 0.8333, 0.6667, 0.3877], ["Ga", 0.8333, 0.1667, 0.3877], ["N", 0.1667, 0.6667, 0.3736], ["N", 0.3333, 1.0, 0.3736], ["N", 0.1667, 0.1667, 0.3736], ["N", 0.3333, 0.5, 0.3736], ["N", 0.5, 0.8333, 0.3736], ["N", 0.5, 0.3333, 0.3736], ["N", 0.6667, 0.6667, 0.3736], ["N", 0.8333, 1.0, 0.3736], ["N", 0.6667, 0.1667, 0.3736], ["N", 0.8333, 0.5, 0.3736], ["N", 0.0, 0.8333, 0.3736], ["N", 1.0, 0.3333, 0.3736], ["H", 0.3333, 1.0, 0.3513], ["H", 0.1667, 0.1667, 0.3513], ["H", 0.3333, 0.5, 0.3513], ["H", 0.5, 0.8333, 0.3513], ["H", 0.6667, 0.6667, 0.3513], ["H", 0.6667, 0.1667, 0.3513], ["H", 0.8333, 0.5, 0.3513], ["H", 0.0, 0.8333, 0.3513], ["H", 1.0, 0.3333, 0.3513], ["Ga", 0.001, 0.4997, 0.0022], ["Ga", 0.164, 0.8313, 0.0008], ["Ga", 0.9998, 0.9954, 0.999], ["Ga", 0.1655, 0.3292, 0.0002], ["Ga", 0.3329, 0.6669, 0.0005], ["Ga", 0.3307, 0.1656, 0.999], ["Ga", 0.5015, 0.4965, 0.9981], ["Ga", 0.6626, 0.8293, 0.0002], ["Ga", 0.4981, 0.9969, 0.0005], ["Ga", 0.6632, 0.327, 0.0002], ["Ga", 0.8314, 0.6666, 0.0002], ["Ga", 0.8266, 0.1594, 0.9996], ["N", 0.1661, 0.6665, 0.0153], ["N", 0.3305, 0.9994, 0.0132], ["N", 0.1643, 0.1627, 0.0139], ["N", 0.3334, 0.4977, 0.0126], ["N", 0.4987, 0.8298, 0.015], ["N", 0.4971, 0.3297, 0.0142], ["N", 0.6642, 0.6641, 0.0141], ["N", 0.8327, 0.9945, 0.0133], ["N", 0.6647, 0.1637, 0.015], ["N", 0.8312, 0.4982, 0.013], ["N", 0.9981, 0.8309, 0.0146], ["N", 0.9976, 0.3295, 0.0139], ["Ga", 0.1671, 0.6672, 0.0575], ["Ga", 0.3333, 0.0006, 0.0565], ["Ga", 0.1665, 0.1658, 0.0567], ["Ga", 0.3339, 0.4998, 0.0562], ["Ga", 0.5001, 0.833, 0.0572], ["Ga", 0.4993, 0.3329, 0.0566], ["Ga", 0.666, 0.6663, 0.0567], ["Ga", 0.8335, 0.9992, 0.0564], ["Ga", 0.6666, 0.1664, 0.0571], ["Ga", 0.8326, 0.4998, 0.0567], ["Ga", 0.9997, 0.8334, 0.057], ["Ga", 0.9995, 0.3322, 0.0569], ["N", 0.0, 0.5, 0.071], ["N", 0.1667, 0.8333, 0.071], ["N", 0.0, 0.0, 0.071], ["N", 0.1667, 0.3333, 0.071], ["N", 0.3333, 0.6667, 0.071], ["N", 0.3333, 0.1667, 0.071], ["N", 0.5, 0.5, 0.071], ["N", 0.6667, 0.8333, 0.071], ["N", 0.5, 0.0, 0.071], ["N", 0.6667, 0.3333, 0.071], ["N", 0.8333, 0.6667, 0.071], ["N", 0.8333, 0.1667, 0.071], ["Ga", 0.0, 0.5, 0.114], ["Ga", 0.1667, 0.8333, 0.114], ["Ga", 0.0, 0.0, 0.114], ["Ga", 0.1667, 0.3333, 0.114], ["Ga", 0.3333, 0.6667, 0.114], ["Ga", 0.3333, 0.1667, 0.114], ["Ga", 0.5, 0.5, 0.114], ["Ga", 0.6667, 0.8333, 0.114], ["Ga", 0.5, 0.0, 0.114], ["Ga", 0.6667, 0.3333, 0.114], ["Ga", 0.8333, 0.6667, 0.114], ["Ga", 0.8333, 0.1667, 0.114], ["N", 0.1667, 0.6667, 0.128], ["N", 0.3333, 1.0, 0.128], ["N", 0.1667, 0.1667, 0.128], ["N", 0.3333, 0.5, 0.128], ["N", 0.5, 0.8333, 0.128], ["N", 0.5, 0.3333, 0.128], ["N", 0.6667, 0.6667, 0.128], ["N", 0.8333, 1.0, 0.128], ["N", 0.6667, 0.1667, 0.128], ["N", 0.8333, 0.5, 0.128], ["N", 0.0, 0.8333, 0.128], ["N", 1.0, 0.3333, 0.128], ["Ga", 0.1667, 0.6667, 0.171], ["Ga", 0.3333, 1.0, 0.171], ["Ga", 0.1667, 0.1667, 0.171], ["Ga", 0.3333, 0.5, 0.171], ["Ga", 0.5, 0.8333, 0.171], ["Ga", 0.5, 0.3333, 0.171], ["Ga", 0.6667, 0.6667, 0.171], ["Ga", 0.8333, 1.0, 0.171], ["Ga", 0.6667, 0.1667, 0.171], ["Ga", 0.8333, 0.5, 0.171], ["Ga", 0.0, 0.8333, 0.171], ["Ga", 1.0, 0.3333, 0.171], ["N", 0.0, 0.5, 0.185], ["N", 0.1667, 0.8333, 0.185], ["N", 0.0, 0.0, 0.185], ["N", 0.1667, 0.3333, 0.185], ["N", 0.3333, 0.6667, 0.185], ["N", 0.3333, 0.1667, 0.185], ["N", 0.5, 0.5, 0.185], ["N", 0.6667, 0.8333, 0.185], ["N", 0.5, 0.0, 0.185], ["N", 0.6667, 0.3333, 0.185], ["N", 0.8333, 0.6667, 0.185], ["N", 0.8333, 0.1667, 0.185], ["Ga", 0.0, 0.5, 0.228], ["Ga", 0.1667, 0.8333, 0.228], ["Ga", 0.0, 0.0, 0.228], ["Ga", 0.1667, 0.3333, 0.228], ["Ga", 0.3333, 0.6667, 0.228], ["Ga", 0.3333, 0.1667, 0.228], ["Ga", 0.5, 0.5, 0.228], ["Ga", 0.6667, 0.8333, 0.228], ["Ga", 0.5, 0.0, 0.228], ["Ga", 0.6667, 0.3333, 0.228], ["Ga", 0.8333, 0.6667, 0.228], ["Ga", 0.8333, 0.1667, 0.228], ["N", 0.1667, 0.6667, 0.242], ["N", 0.3333, 1.0, 0.242], ["N", 0.1667, 0.1667, 0.242], ["N", 0.3333, 0.5, 0.242], ["N", 0.5, 0.8333, 0.242], ["N", 0.5, 0.3333, 0.242], ["N", 0.6667, 0.6667, 0.242], ["N", 0.8333, 1.0, 0.242], ["N", 0.6667, 0.1667, 0.242], ["N", 0.8333, 0.5, 0.242], ["N", 0.0, 0.8333, 0.242], ["N", 1.0, 0.3333, 0.242], ["H", 0.3333, 1.0, 0.2644], ["H", 0.1667, 0.1667, 0.2644], ["H", 0.3333, 0.5, 0.2644], ["H", 0.5, 0.8333, 0.2644], ["H", 0.6667, 0.6667, 0.2644], ["H", 0.6667, 0.1667, 0.2644], ["H", 0.8333, 0.5, 0.2644], ["H", 0.0, 0.8333, 0.2644], ["H", 1.0, 0.3333, 0.2644], ["O", 0.3584, 0.2568, 0.8412], ["Hf", 0.6422, 0.6708, 0.9332], ["O", 0.6082, 0.7808, 0.7497], ["O", 0.1412, 0.3586, 0.7986], ["N", 0.1371, 0.3384, 0.6565], ["O", 0.7556, 0.2145, 0.8622], ["O", 0.6187, 0.5212, 0.8505], ["O", 0.3076, 0.6761, 0.9608], ["O", 0.8813, 0.8006, 0.7619], ["O", 0.598, 0.1114, 0.9084], ["O", 0.1749, 0.8335, 0.656], ["O", 0.0285, 0.9866, 0.9582], ["Ti", 0.8866, 0.9307, 0.8819], ["Ti", 0.1635, 0.6661, 0.942], ["Ti", 0.9784, 0.8102, 0.9341], ["N", 0.5293, 0.4926, 0.957], ["O", 0.0297, 0.4318, 0.8549], ["O", 0.2957, 0.971, 0.9006], ["Hf", 0.3171, 0.0415, 0.7314], ["Hf", 0.0567, 0.8338, 0.6905], ["O", 0.4585, 0.1059, 0.8607], ["Hf", 0.4488, 0.5706, 0.732], ["N", 0.8182, 0.1472, 0.9585], ["Ti", 0.927, 0.4809, 0.7274], ["O", 0.3007, 0.2431, 0.8985], ["O", 0.8312, 0.6971, 0.9599], ["Hf", 0.4445, 0.4213, 0.8718], ["Ti", 0.9994, 0.5635, 0.8824], ["Hf", 0.7145, 0.6756, 0.6786], ["O", 0.7935, 0.3186, 0.7089], ["Ti", 0.897, 0.6534, 0.7803], ["O", 0.501, 0.2318, 0.7081], ["Hf", 0.6986, 0.777, 0.7888], ["O", 0.9995, 0.4509, 0.7653], ["O", 0.0195, 0.6799, 0.9152], ["O", 0.7868, 0.4876, 0.7546], ["O", 0.0385, 0.6938, 0.8551], ["O", 0.0669, 0.7598, 0.7934], ["O", 0.9505, 0.1065, 0.8554], ["Ti", 0.0114, 0.0001, 0.7709], ["N", 0.8482, 0.9777, 0.7962], ["N", 0.3459, 0.2424, 0.6578], ["O", 0.9556, 0.6397, 0.7109], ["O", 0.8238, 0.7611, 0.9096], ["Hf", 0.8581, 0.0064, 0.6789], ["O", 0.8837, 0.2506, 0.8114], ["O", 0.6344, 0.2951, 0.6568], ["O", 0.6931, 0.8265, 0.6564], ["N", 0.228, 0.8502, 0.7126], ["O", 0.2777, 0.3733, 0.7195], ["Hf", 0.3208, 0.5501, 0.8097], ["Hf", 0.5851, 0.3896, 0.7443], ["O", 0.1419, 0.3008, 0.9597], ["Hf", 0.3099, 0.1183, 0.803], ["O", 0.0695, 0.4465, 0.7132], ["O", 0.7649, 0.9603, 0.9012], ["Hf", 0.648, 0.994, 0.9359], ["Ti", 0.2909, 0.0952, 0.8712], ["O", 0.6367, 0.3074, 0.9602], ["O", 0.8719, 0.6896, 0.6562], ["O", 0.9907, 0.179, 0.6999], ["Ti", 0.4424, 0.9698, 0.8861], ["Ti", 0.566, 0.8955, 0.7286], ["O", 0.4428, 0.7443, 0.7078], ["Hf", 0.6365, 0.1563, 0.6891], ["O", 0.879, 0.5128, 0.8132], ["Ti", 0.5159, 0.3542, 0.6741], ["O", 0.0264, 0.5023, 0.9609], ["Hf", 0.2095, 0.8062, 0.8265], ["Hf", 0.3339, 0.8174, 0.6791], ["O", 0.1704, 0.0484, 0.7055], ["Hf", 0.1873, 0.2266, 0.6861], ["Ti", 0.9327, 0.2622, 0.8734], ["O", 0.9682, 0.4647, 0.6547], ["O", 0.1967, 0.5998, 0.9039], ["O", 0.5157, 0.7074, 0.8076], ["O", 0.7003, 0.0081, 0.7038], ["O", 0.0231, 0.024, 0.6558], ["O", 0.5039, 0.979, 0.9618], ["O", 0.4903, 0.5959, 0.9008], ["O", 0.3511, 0.9655, 0.8031], ["O", 0.4777, 0.8307, 0.9069], ["Ti", 0.8044, 0.6169, 0.8446], ["O", 0.1343, 0.8033, 0.9603], ["O", 0.0564, 0.9836, 0.9029], ["Ti", 0.3691, 0.6709, 0.8853], ["O", 0.344, 0.524, 0.8544], ["O", 0.6464, 0.8184, 0.9585], ["O", 0.5036, 0.0217, 0.7263], ["O", 0.1159, 0.1054, 0.8044], ["N", 0.8868, 0.3586, 0.9056], ["O", 0.3088, 0.6662, 0.6545], ["Ti", 0.5075, 0.3269, 0.9412], ["Ti", 0.969, 0.1423, 0.8149], ["N", 0.5771, 0.5086, 0.7071], ["O", 0.8162, 0.1638, 0.6577], ["O", 0.8403, 0.7944, 0.8538], ["O", 0.7623, 0.6485, 0.8051], ["O", 0.5759, 0.5207, 0.6505], ["O", 0.3514, 0.7996, 0.8593], ["O", 0.0321, 0.1581, 0.7545], ["O", 0.4419, 0.2198, 0.7674], ["O", 0.4927, 0.994, 0.6599], ["O", 0.5715, 0.3663, 0.9023], ["Hf", 0.9748, 0.3126, 0.9408], ["O", 0.1898, 0.9768, 0.8425], ["Ti", 0.7089, 0.2976, 0.8905], ["Ti", 0.9965, 0.3453, 0.6759], ["Ti", 0.9901, 0.4374, 0.8092], ["O", 0.3274, 0.1897, 0.9575], ["O", 0.1904, 0.6174, 0.8133], ["O", 0.0365, 0.2323, 0.9077], ["O", 0.3058, 0.5469, 0.7623], ["Hf", 0.1523, 0.159, 0.931], ["O", 0.8115, 0.4917, 0.8731], ["Hf", 0.1233, 0.3681, 0.7514], ["O", 0.1885, 0.0092, 0.7647], ["O", 0.5319, 0.5132, 0.7642], ["O", 0.8646, 0.8483, 0.7005]]}, "definitions": "The barrier for holes is the channel's valence edge less the insulator's, and that for electrons is the insulator's conduction edge less the channel's. By our own rule, the glass's valence edge passes over one filled level for every 20 anions, which in oxides usually puts it 0.2 to 0.7 eV under the highest, and with nitrogen can put it further. Its conduction edge passes over up to as many empty levels that are spread over fewer than ten atoms.", "run_times": ["r²SCAN and HSE06 on the channel's crystal (4 atoms): 11 s on 16 vCPUs (Intel Xeon).", "melt, quench and vibrations of the glass with PET-MAD, 6 runs (99 atoms): 1,106 to 1,254 s each on 4 vCPUs (Intel Xeon).", "r²SCAN relaxation of the glass in the DFT code, 6 runs (99 atoms): 275 to 883 s each on 16 vCPUs (AMD EPYC, Intel Xeon).", "levels of the glass in the DFT code, once with HSE06 and twice with dielectric-dependent PBE0, 6 runs (99 atoms): 352 to 771 s each on 16 vCPUs (AMD EPYC).", "melt and quench of the insulator on the channel with PET-MAD, 10 runs (287 atoms): 1,051 to 2,146 s each on 16 vCPUs (AMD EPYC, Intel Xeon).", "r²SCAN relaxation of the stack in the DFT code, 10 runs (377 atoms): 441 to 1,042 s each on 16 vCPUs (AMD EPYC, Intel Xeon)."]}